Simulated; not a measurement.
{"material": "A free film of polar orthorhombic (Pca2₁) ZrO2 with (001) faces, 3 layers of cations thick, in a 1×2 cell, at its crystal's own lattice, with 1 × (O²⁻ added on the polarisation's positive face and O²⁻ taken off on its negative one) in the cell", "series": ["A free film of polar orthorhombic (Pca2₁) ZrO2 with (001) faces, in a 1×2 cell, at its crystal's own lattice, with 1 × (O²⁻ added on the polarisation's positive face and O²⁻ taken off on its negative one) in the cell. What changes is the thickness.", "A free film of a compound in the phase polar orthorhombic (Pca2₁) with (001) faces, 3 layers of cations thick, in a 1×2 cell, at its crystal's own lattice, with 1 × (O²⁻ added on the polarisation's positive face and O²⁻ taken off on its negative one) in the cell. What changes is the compound."], "method": "Plane-wave PAW DFT in VASP 6.6.1, with static nuclei and a 600 eV cutoff, on a neutral periodic film of Zr12O24 with 14 Å of vacuum and a dipole correction. It was cut from the crystal's r²SCAN+rVV10 structure (indexed on a cell of 5.273, 5.062 and 5.085 Å at 90.0°, 90.0° and 90.0°), with a face of 5.062 × 10.546 Å at 90.0°. Energies are on a 2×1 k-mesh that is shifted off Γ. Levels are on a 2×1 one with Γ, which can miss a band's edge, and so are HSE06's energies, as differences from r²SCAN+rVV10's. One-shot HSE06 is HSE06's energy and levels on r²SCAN+rVV10's orbitals, without self-consistency. There is no vibrational energy, substrate or electrode. The learned potential PET-MAD, with an electrostatic term of ours, relaxed 738 arrangements of a face on 1 cut of the crystal, with the inside held, and then 63 whole films. It also relaxed 11 starts made from the forms that like films take at another thickness or strain, in a smaller cell or in a like compound. With steps from PET-MAD, r²SCAN+rVV10 relaxed 7 structures, and this is the lowest that keeps the phase. The others ended +0.00, +0.00, -1.15, -2.44, -2.98 and -3.03 eV from it. One that only DFT keeps may have little or no barrier against leaving its phase. No larger cell was searched, and no other phase unless this film or a like one fell into it. Its cations were cut only as they can be in the face's smallest cell. Every atom was free, with no symmetry. The other functionals' values are single points on that structure and on its crystal's. By our own marks, a film keeps its phase if at most a twentieth of its middle layers' bonds break, as few are new, and as vectors they lie within 0.35 Å of the crystal's on average. A bond that moves by over 1.2 Å counts as broken.", "known_errors": ["We have no measured energy for this sort of ending.", "The crystals' ionisation energies in HSE06, one-shot or self-consistent, against 9 from photoemission on oxides and GaN: 7% off on average (our mark is 10%), and 3 are too large in size; the changes between them are 71% off (mark 50%), and 24 of 27 go the right way. This missed our marks.", "A search with twice the effort, from another seed, found a lower form, by over 0.02 J/m², in 3 of 34 films with an ending or moved ions that keep their phase. The largest gain was 0.09 J/m², or 8% of their mean surface energy.", "The records give the forms so found, but a film with no such start may have missed as much.", "In PBEsol, Quantum ESPRESSO's energies for each area differ from VASP's by 1.1% on average, in 82 of our bare films.", "On average over the 319 of our bare ZrO2 films that had both, one-shot HSE06 differs from self-consistent HSE06 by 0.2% in the energy for each area, +0.05 eV (+0.6%) in the ionisation energy and +0.12 eV (+2.4%) in the gap."], "doubts": ["Some of these results are doubtful; see the notes after them."], "thickness_at_the_crystal's_density_nm": 0.76, "r²SCAN+rVV10_phase": "Of the 56 bonds that its middle has as cut, it has broken 2, and it has made 2 new. As vectors they lie 0.35 Å from the crystal's. The coordination there is 6.5. So it keeps its phase. It is only metastable, as another film that was found lies 3.03 eV a cell (253 meV per cation) lower in r²SCAN+rVV10, at the same lattice. Of the 56 bonds that that one's middle has as cut, it has broken 12, and it has made 7 new. As vectors they lie 0.77 Å from the crystal's. The coordination there is 6.7. So it has left its phase, as it was cut. Of the compound's crystals that we calculated, each turned and strained to fit, the nearest to its middle is tetragonal (P4₂/nmc), with the atoms a root-mean-square 0.44 Å off, and the next is cubic P-43m (the rhombohedral R3m phase before any strain), at 0.49 Å. That is no close fit.", "energies": {"about": "The film's energy over that of its crystal, for the area of its two faces, so it's their mean.", "surface_energy_J_per_m2": {"r²SCAN+rVV10": 2.129, "r²SCAN": 1.884, "PBEsol": 1.765, "LDA": 2.03, "one-shot HSE06": 1.755, "HSE06": 1.752, "spread_as_percent_of_the_main_value": 18}, "the_compound's_usual_phase": "monoclinic (P2₁/c)", "the_film's_energy_over_that_phase's_crystal_meV_per_cation": {"r²SCAN+rVV10": 1217.0, "r²SCAN": 1096.4, "PBEsol": 1032.3, "LDA": 1167.7, "one-shot HSE06": 1036.9, "HSE06": 1035.8}, "its_own_crystal's_part_of_that_meV_per_cation": {"r²SCAN+rVV10": 34.8, "r²SCAN": 50.0, "PBEsol": 52.3, "LDA": 40.1, "one-shot HSE06": 62.4, "HSE06": 62.7}, "energy_of_the_change_from_the_bare_film_eV": {"for": "each pair of charges", "r²SCAN+rVV10": -1.973, "r²SCAN": -2.037, "PBEsol": -2.047, "LDA": -1.907, "one-shot HSE06": -2.072, "HSE06": -2.087, "methods_agree_on_the_sign": "yes"}}, "r²SCAN+rVV10_stress": {"about": "The film's stress beyond its crystal's, as the mean of its two faces. It's positive where a face would shrink, and x is along the cell's first axis.", "surface_stress_N_per_m": {"xx": -0.32, "yy": 0.82, "xy": -0.36}}, "r²SCAN+rVV10_polarisation": {"the_crystal's_bound_charge_by_formal_charges": "1.82 e on each face of the cell (55 μC/cm²), positive on the bottom", "opposite_charge_of_the_moved_ions_e": 2, "cations'_mean_shift_against_the_anions_along_x_y_and_the_normal_A": {"in_the_crystal": [0.0, 0.0, -0.289], "in_the_film's_middle": [0.044, 0.059, -0.316]}, "about_that_shift": "The film's is the crystal's, plus the mean change in each middle cation's offset from the centre of the 8 anions that are its nearest in the unstrained crystal. ", "that_shift_in_the_middle_along_the_crystal's_as_percent_of_it": 109}, "levels_eV": {"the_top's_vacuum_over_the_bottom's": {"r²SCAN+rVV10": -0.68, "r²SCAN": -0.69, "PBEsol": -0.63, "LDA": -0.63, "HSE06": -0.76}, "about_the_edges": "Against the vacuum beside each face. The film's own edges are its last filled and first empty levels, wherever in the film they lie. The crystal's edges are those of the bulk, placed by the mean potential at the middle layers' cations, so they leave out surface states and confinement.", "the_film's_own_edges": {"r²SCAN+rVV10": {"top": {"ionisation_energy": 7.1, "electron_affinity": 3.74}, "bottom": {"ionisation_energy": 7.79, "electron_affinity": 4.43}, "gap": 3.36}, "one-shot HSE06": {"top": {"ionisation_energy": 7.86, "electron_affinity": 3.31}, "bottom": {"ionisation_energy": 8.56, "electron_affinity": 4.0}, "gap": 4.56}, "HSE06": {"top": {"ionisation_energy": 7.82, "electron_affinity": 3.38}, "bottom": {"ionisation_energy": 8.59, "electron_affinity": 4.14}, "gap": 4.45}}, "the_crystal's_edges": {"r²SCAN+rVV10": {"top": {"ionisation_energy": 7.63, "electron_affinity": 3.25}, "bottom": {"ionisation_energy": 8.32, "electron_affinity": 3.94}, "gap": 4.38}, "one-shot HSE06": {"top": {"ionisation_energy": 8.38, "electron_affinity": 2.77}, "bottom": {"ionisation_energy": 9.07, "electron_affinity": 3.46}, "gap": 5.61}, "HSE06": {"top": {"ionisation_energy": 8.38, "electron_affinity": 2.87}, "bottom": {"ionisation_energy": 9.14, "electron_affinity": 3.64}, "gap": 5.5}}, "change_in_the_crystal's_ionisation_energy_from_the_bare_film_as_the_faces'_mean": {"r²SCAN+rVV10": 0.56, "one-shot HSE06": 0.57, "HSE06": 0.6, "methods_agree_on_the_sign": "yes"}}, "r²SCAN+rVV10_structure": {"about": "Coordinations are Hoppe's effective ones, with their weighted bond lengths. An anion's charge is Bader's, with its hydrogens'. A face's anions are those down to 1.2 Å under its outer layer of cations.", "space_group_within_0.05_A": "P1", "its_cut_leaves_two_like_faces": false, "the_crystal": {"coordination": 6.8, "bond_A": 2.148, "bader_charge_e": 2.68, "anions": ["8 O on 3 cations at 2.12 Å, -1.33 e", "8 O on 4 cations at 2.19 Å, -1.35 e"]}, "layers_of_cations_from_the_top": {"coordination": [5.0, 6.5, 4.7], "bond_A": [2.078, 2.133, 2.053], "bader_charge_e": [2.59, 2.66, 2.58]}, "spacings_between_them_A": [2.514, 2.544], "their_changes_from_the_crystal's_percent": [-1.1, 0.1], "each_face's_anions_and_any_foreign_ones_inside": {"top": ["3 O on 2 cations at 2.01 Å, -1.22 e", "4 O on 3 cations at 2.19 Å, -1.33 e", "1 O on 4 cations at 2.20 Å, -1.37 e"], "bottom": ["5 O on 2 cations at 1.98 Å, -1.24 e", "2 O on 4 cations at 2.23 Å, -1.36 e"]}, "cell_A": [[5.062, 0.0, 0.0], [0.0, 10.546, 0.0], [0.0, 0.0, 21.6]], "fractional_positions": {"O": "0.4844 0.1095 0.6763; 0.5091 0.8381 0.6750; 0.4920 0.3868 0.6700; 0.9043 0.5665 0.6006; 0.0460 0.3031 0.5973; 0.0765 0.8161 0.5922; 0.9410 0.0602 0.5901; 0.4490 0.6293 0.5663; 0.5507 0.8819 0.5591; 0.4578 0.1298 0.5583; 0.5320 0.3708 0.5531; 0.0727 0.4329 0.4917; 0.0379 0.9053 0.4719; 0.9768 0.6604 0.4679; 0.9457 0.1776 0.4635; 0.4888 0.6333 0.4460; 0.5444 0.8885 0.4433; 0.4744 0.1273 0.4402; 0.5279 0.3862 0.4337; 0.0498 0.3622 0.3673; 0.0232 0.9587 0.3543; 0.0375 0.6478 0.3494; 0.5557 0.8382 0.3284; 0.5738 0.1476 0.3237", "Zr": "0.6723 0.2373 0.6253; 0.3059 0.9838 0.6234; 0.7284 0.7480 0.6175; 0.2466 0.4613 0.6098; 0.7187 0.5240 0.5079; 0.7550 0.0214 0.5044; 0.2884 0.7738 0.5024; 0.2793 0.2572 0.4956; 0.1898 0.5236 0.4057; 0.7444 0.2518 0.3863; 0.8461 0.7976 0.3846; 0.3986 0.9940 0.3626"}}, "notes_on_the_results": {"doubts": ["Any faces with which it leaves its phase are passed over, so its faces needn't be those that it has at other thicknesses.", "The bare film that its change counts from is only metastable, 0.75 J/m² over one that has left the phase, in r²SCAN+rVV10.", "No barrier towards the lower film was calculated, so this one may only rest on a shoulder on the way there."]}, "run_times": ["a crystal's r²SCAN+rVV10 relaxation in VASP, with steps from PET-MAD, 10 runs (12 to 24 atoms): 274 to 1,537 s each on 16 vCPUs (AMD EPYC, Intel Xeon).", "a search of the faces with the learned potential PET-MAD, 5 runs (18 to 36 atoms): 222 to 525 s each on 16 vCPUs (AMD EPYC, Intel Xeon).", "a film's r²SCAN+rVV10 relaxation in VASP, with steps from PET-MAD, 9 runs (36 atoms): 435 to 2,275 s each on 16 vCPUs (AMD EPYC, Intel Xeon).", "relaxations with the learned potential PET-MAD, 5 runs (18 to 36 atoms): 37 to 86 s each on 8 vCPUs (AMD EPYC, Intel Xeon).", "a film's single points in VASP, in r²SCAN+rVV10, r²SCAN, PBEsol and the LDA, with Bader's charges by critic2 (36 atoms): 643 s on 16 vCPUs (AMD EPYC).", "a film's one-shot HSE06 single point in VASP, after one in r²SCAN+rVV10, 2 runs (18 to 36 atoms): 133 to 254 s each on 16 vCPUs (AMD EPYC).", "a film's HSE06 single point in VASP, after one in r²SCAN+rVV10, 2 runs (18 to 36 atoms): 685 to 1,975 s each on 16 vCPUs (AMD EPYC, Intel Xeon).", "a crystal's single points in VASP, in r²SCAN+rVV10, r²SCAN, PBEsol and the LDA, with Bader's charges by critic2, 2 runs (12 to 24 atoms): 222 to 511 s each on 8 vCPUs (AMD EPYC).", "a crystal's one-shot HSE06 single point in VASP, after one in r²SCAN+rVV10 (24 atoms): 177 s on 16 vCPUs (AMD EPYC).", "a crystal's HSE06 single point in VASP, after one in r²SCAN+rVV10, 3 runs (12 to 24 atoms): 675 to 1,197 s each on 32 vCPUs (AMD EPYC, Intel Xeon).", "a crystal's single points in VASP, in r²SCAN+rVV10, r²SCAN, PBEsol and the LDA, with Bader's charges by critic2, 2 runs (12 atoms): 179 to 240 s each on 16 vCPUs (AMD EPYC).", "a crystal's one-shot HSE06 single point in VASP, after one in r²SCAN+rVV10, 3 runs (12 atoms): 152 to 197 s each on 8 vCPUs (AMD EPYC).", "a film's r²SCAN+rVV10 relaxation in VASP, with steps from PET-MAD, 6 runs (18 atoms): 275 to 2,120 s each on 8 vCPUs (AMD EPYC, Intel Xeon).", "a film's single points in VASP, in r²SCAN+rVV10, r²SCAN, PBEsol and the LDA, with Bader's charges by critic2 (18 atoms): 306 s on 8 vCPUs (Intel Xeon).", "a crystal's HSE06 single point in VASP, after one in r²SCAN+rVV10 (12 atoms): 718 s on 16 vCPUs (AMD EPYC).", "a crystal's r²SCAN+rVV10 relaxation in VASP, with steps from PET-MAD, 2 runs (12 atoms): 330 to 446 s each on 8 vCPUs (Intel Xeon)."]}